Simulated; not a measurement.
{"title": "Selective deposition: H₂ [hydrogen] on what Mo(MeCp)(CO)₂(NO) [dicarbonyl(methylcyclopentadienyl)(nitrosyl)molybdenum] leaves on amorphous Si₃N₄ with 4.3 NH₂ and 4.3 NH per nm²", "notation": "A star marks what is bound to the surface. MeCp is methylcyclopentadienyl, CO is carbonyl and NO is nitrosyl. Where an atom is called the face's, it may be the fragment's.", "series": [{"series": "Selective deposition: H₂ [hydrogen] on what Mo(MeCp)(CO)₂(NO) [dicarbonyl(methylcyclopentadienyl)(nitrosyl)molybdenum] leaves on each surface", "what_changes": "the surface"}, {"series": "Selective deposition: H₂ [hydrogen] on what each precursor leaves on amorphous Si₃N₄ with 4.3 NH₂ and 4.3 NH per nm²", "what_changes": "the precursor"}, {"series": "Selective deposition: each co-reactant on what Mo(MeCp)(CO)₂(NO) [dicarbonyl(methylcyclopentadienyl)(nitrosyl)molybdenum] leaves on amorphous Si₃N₄ with 4.3 NH₂ and 4.3 NH per nm²", "what_changes": "the co-reactant"}], "method": {"slab": "The slab was cut from a glass that learned NEP potentials quenched from the melt, and that r²SCAN+rVV10 relaxed to zero stress. Its lower part is held, and the cut bonds there are capped with H. The learned PET-MAD-S 1.6 annealed both the glass and the slab's top, and r²SCAN+rVV10 then chose among several forms. It carries the product of the fastest first reaction that was found, Mo(MeCp)(CO)₂(NO) → Mo(MeCp)(CO)(NO)* + CO. For this record DFT relaxed all but the 39 held atoms of the slab's 123 (MoSi₃₁C₇H₃₅N₄₇O₂), in a periodic cell of 10.73 by 10.87 Å at 87° (1.16 nm²) that is 30 Å high.", "dft": "Plane-wave PAW DFT, with a cutoff of 540 eV (around which the plane waves fade out), the Γ point alone, Gaussian smearing of 0.01 eV and a dipole correction. Each gas is one molecule in a box, at the same cutoff. Structures were converged on r²SCAN+rVV10's own forces, to 0.03 eV/Å unless a doubt says otherwise, by our optimiser, in which a learned potential only chooses the next point. Each energy is then a single point with a search for lower electronic states, magnetic ones included. The values in HSE06-D3(BJ), optB88-vdW, rev-vdW-DF2 and ωB97M-V are such single points on r²SCAN+rVV10's structures, and not those methods' own minima or saddles.", "search_for_poses": "The bound state is the lowest unreacted one that the searches for reactions met, so only places near the reacting sites were tried.", "search_for_reactions": "The sorts of reaction were chosen by rule, from the molecule's groups and the face's sites. Each was searched with the potential PET-MAD (PET-MAD-S 1.6, learned from r²SCAN without spin), with D3(BJ) added, from many docked starts at a few sites of each kind, by climbing from half-made bonds and by driving them. A second search with a learned potential proposed further paths. DFT followed the likeliest paths of the likeliest sorts, going by their tops and by how firmly their products are held. A product is its own path's, and a lower one may lie at another site. A saddle has a negative curvature in DFT, and was followed down on both sides. No barrier was searched for between the gas, the bound state and a path's own start. A lower path, or another reaction altogether, may exist.", "warnings": "The optimiser's points go through the program's interface for dynamics, which can warn of a trajectory's energy whenever the search jumps to an unrelated structure. A real change of electronic state at a given structure shows against its single point, and is then listed as a doubt.", "states": "All of these are r²SCAN+rVV10's, unless a key names another method. An atom's number is its place in the cell, and a bonded neighbour is any atom within about 1.3 times the sum of the covalent radii, which at a saddle can be a mere contact. Energies count from the surface before the step, with any arriving gas far away. An imaginary wavenumber is from DFT's curvature along a direction that the optimiser's model gave, so its size is a lower limit. A slab's gap and edges are those of the whole thin slab at its k-points, surface states and underside included, so they aren't the material's own. Where a molecule has no bound empty level, its LUMO is a state of its box. The dipole is the whole cell's, and is positive where its positive end is on top. Lists of vibrations hold the other atoms still, and so can give a smaller imaginary one. Positions are those of the molecule and the atoms that hold it, with the vacuum along +z."}, "known_errors": ["This method's transition states missed our check against measurements: r²SCAN+rVV10 put 18 of 19, mostly of small molecules on silicon and metals, lower against the gas than experiments do, and was off by 0.38 eV on average (76% of their mean size, or 3.7 decades in a rate at 250 °C), and rev-vdW-DF2 by 0.30 eV (59%). A second check judged r²SCAN+rVV10's mean errors by pass marks that we fixed beforehand. Its measurements are mostly of small molecules, and its desorptions mostly of weakly bound ones, near 200 K. The 55 free-energy barriers to desorption from metals were 22% off, mostly too high, which passes, but is no better than guessing one value for all (rev-vdW-DF2 was 30% off, mostly too low, and misses). Without Au and Ag r²SCAN+rVV10's error is 32%, which would miss. The 31 on bare oxides and graphite were 18% off, which passes (rev-vdW-DF2 was 29% off, and misses). The 20 prefactors of desorption were 1.5 decades off, mostly too high, which only just passes, but is no better than guessing one value for all. The 16 free-energy barriers to a first reaction on metals were 26% off, mostly too low, which misses (rev-vdW-DF2 was 26% off, mostly too low, and misses). The 14 free-energy barriers to a layer's decomposition on metals were 51% off, mostly too high, which misses, and is no better than guessing one value for all (rev-vdW-DF2 was 50% off, and misses). The worst was four times too high, in a perfect layer that left its fragments no free site, and 3 more layers gave no value. The 10 chances that a precursor reacts at a collision were 4.2 decades off, too high in 8, which misses, and is no better than guessing one value for all (rev-vdW-DF2 was 4.0 decades off, too high in 8, and misses). About half of those references are our estimates from the dose that saturates a face, whereas the calculation is for its best site. The 12 chances that H₂ or CH₄ reacts at a collision with a metal were 1.6 decades off, too high in 12, which passes (rev-vdW-DF2 was 1.0 decades off, too high in 10, and passes). The 43 full layers' densities were 27% off, which misses. On metals the outcome was right for 42 of 43 molecules that react on heating, and 18 of 27 that leave whole, which misses. Another 5 of its slowest cases hadn't ended. No rate was checked for a precursor of Mo, Ru or Hf, on a native oxide, or for any precursor on a layer.", "In r²SCAN+rVV10, 39 bound states moved by 0.02 eV on average (1% of the binding), and by 0.2 eV at most. The tops of 34 fastest reactions moved by 0.11 eV (11% of the barrier): four were lower by 0.1 to 0.5 eV, and three were higher, the worst by 0.8 and 1.2 eV. Once a slower reaction's top fell by 0.5 eV, which made it the fastest. Both searches share their potentials and their rules for sites, so they can miss the same path.", "Outside the rates, energies are electronic ones, extrapolated to no smearing, with no zero-point, thermal or entropy terms and no spin–orbit coupling. They hold for this slab and coverage, and the slab's size wasn't varied for this case.", "The face is one ideal slab, without steps, defects or impurities other than any that its description names, and it carries one such molecule in each cell.", "These are calculated steps on ideal slabs, and no forecast of whether or where a film grows, even where the methods agree. A rule that we built on such steps called 22 of 50 published cases of selective deposition rightly (44%), where always saying “no selectivity” gets 25.", "The Si₃N₄ slab isn't in its lowest form. The values here count from the slab as it was prepared, unless they say otherwise."], "doubts": ["This is one patch of 1.2 nm² of one glass, whose sites differ from each other and from other patches'. Its top has tetrahedra that share an edge, which may be unusually reactive."], "binding": {"reference": "The binding counts from another form of the surface, 0.03 eV below the prepared one in r²SCAN+rVV10, which was met in this search, so that the surface's own rearrangement isn't taken for binding. “The surface alone” below is that form, whose levels and dipole can differ from the prepared one's.", "value": {"quantity": "adsorption energy, which is negative where it binds. With its sign turned it's the barrier to desorption, if none lies in the way of adsorption", "eV": {"r²SCAN+rVV10": -0.09, "HSE06-D3(BJ)": -0.11, "optB88-vdW": -0.11, "rev-vdW-DF2": -0.09, "ωB97M-V": -0.11}, "agreement": "The slab's 5 methods with dispersion agree on the sign, and span 0.02 eV, about a value near zero."}, "held_by": "no bond or hydrogen bond, going by distances", "shortest_distances_Å": {"its H to the face's N": 2.69}, "states": {"the surface alone": {"bonded_neighbours_Å": {"N97": "H99 1.01, H98 1.01, Si63 1.74", "N100": "H102 1.01, H101 1.01, Si64 1.70"}, "bader_charges_e": {"N97": -1.56, "N100": -1.63}, "gap_eV": {"r²SCAN+rVV10": 2.31, "HSE06-D3(BJ)": 3.18}, "band_edges_from_the_vacuum_eV": {"r²SCAN+rVV10": {"highest_filled": -4.3, "lowest_empty": -1.99}, "HSE06-D3(BJ)": {"highest_filled": -4.8, "lowest_empty": -1.62}}, "dipole_e_Å": -0.02}, "the free molecule": {"bonded_neighbours_Å": {"H124": "H125 0.74", "H125": "H124 0.74"}, "bader_charges_e": {"H124": 0.0, "H125": 0.0}, "homo_lumo_gap_eV": {"r²SCAN+rVV10": 10.91, "HSE06-D3(BJ)": 11.49}}, "the bound molecule": {"bonded_neighbours_Å": {"N97": "H99 1.01, H98 1.01, Si63 1.74", "N100": "H102 1.01, H101 1.01, Si64 1.70", "H124": "H125 0.75", "H125": "H124 0.75"}, "bader_charges_e": {"N97": -1.56, "N100": -1.63, "H124": 0.0, "H125": -0.01, "sum over the atoms from the gas": -0.01}, "gap_eV": {"r²SCAN+rVV10": 2.35, "HSE06-D3(BJ)": 3.24}, "dipole_e_Å": 0.0}}, "vibrations": {"method": "r²SCAN+rVV10, harmonic, with imaginary wavenumbers written as negative", "moving_atoms": "H2", "zero_point_energy_less_the_reactants_eV": 0.08, "wavenumbers_per_cm": [4320, 433, 371, 213, 169, 150]}, "positions_Å": "Si63 1.43 4.26 12.40; Si64 7.89 7.49 12.59; N97 1.38 4.98 13.98; H98 0.57 5.54 14.20; H99 1.51 4.31 14.72; N100 6.96 7.40 14.01; H101 7.43 7.07 14.84; H102 6.23 8.06 14.24; H124 3.96 5.64 14.39; H125 4.69 5.77 14.41"}, "reactions": [{"sort": "displacement of the whole fragment from the face", "equation": "Mo(MeCp)(CO)(NO)* + H₂ → Mo(MeCp)(CO)(NO)(H₂), which leaves the face", "reacting_bonds": {"where_the_path's_search_began": "at the grafted Mo", "bonds_to_form": ["Mo106–H125"], "bonds_to_break": ["Mo106–N72"], "pairs_that_the_search_drew_together": ["Mo106–H124"], "bonds_free_to_break_or_stay": ["H124–H125"]}, "outcome": "Two saddles were found on the path. DFT relaxed another start at this site to a minimum with the by-product still adsorbed, and that gives the products on the surface. No way to it was joined.", "reference": "Its energies count from the prepared surface, unlike the binding's. A barrier from the bound molecule, and the rates, take each state from its own form of the surface, and the plain difference of the two states' energies is 0.03 eV larger.", "values": [{"quantity": "barrier, from the bound molecule to the highest saddle", "eV": {"r²SCAN+rVV10": 0.95, "HSE06-D3(BJ)": 1.0, "optB88-vdW": 1.05, "rev-vdW-DF2": 1.02, "ωB97M-V": 1.06}, "agreement": "The slab's 5 methods with dispersion span 0.11 eV, or 12% of r²SCAN+rVV10's value."}, {"quantity": "energy of the highest saddle, from the reactants apart", "eV": {"r²SCAN+rVV10": 0.86, "HSE06-D3(BJ)": 0.89, "optB88-vdW": 0.93, "rev-vdW-DF2": 0.93, "ωB97M-V": 0.95}, "agreement": "The slab's 5 methods with dispersion agree on the sign, and span 0.09 eV, or 10% of r²SCAN+rVV10's value."}, {"quantity": "reaction energy with all the products on the surface, from the reactants apart", "eV": {"r²SCAN+rVV10": 0.12, "HSE06-D3(BJ)": 0.15, "optB88-vdW": 0.19, "rev-vdW-DF2": 0.19, "ωB97M-V": 0.13}, "agreement": "The slab's 5 methods with dispersion agree on the sign, and span 0.07 eV, or 58% of r²SCAN+rVV10's value."}, {"quantity": "reaction energy with the by-product in the gas, from the reactants apart", "eV": {"r²SCAN+rVV10": 1.03, "HSE06-D3(BJ)": 1.15, "optB88-vdW": 1.22, "rev-vdW-DF2": 0.97, "ωB97M-V": 1.12}, "agreement": "The slab's 5 methods with dispersion agree on the sign, and span 0.25 eV, or 24% of r²SCAN+rVV10's value."}, {"quantity": "desorption energy of the by-product, which includes the surface's relaxation afterwards, with no barrier searched for"}], "states": [{"state": "the path's start", "is": "a minimum", "energy_eV": -0.05, "lengths_Å": {"Mo106–H125": 3.42, "Mo106–N72": 2.22, "Mo106–H124": 4.15, "H124–H125": 0.74}, "bonded_neighbours_Å": {"N72": "H90 1.02, Si69 1.80, Si59 1.82, Mo106 2.22", "Mo106": "N122 1.78, N72 2.22, C120 1.93, C107 2.30, C108 2.32, C110 2.39, C112 2.40, C111 2.43", "H124": "H125 0.74", "H125": "H124 0.74"}, "bader_charges_e": {"N72": -1.9, "Mo106": 1.57, "H124": -0.02, "H125": 0.02, "sum over the atoms from the gas": 0.0}, "gap_eV": {"r²SCAN+rVV10": 2.36, "HSE06-D3(BJ)": 3.24}, "dipole_e_Å": 0.0}, {"state": "saddle 1", "is": "a saddle", "energy_eV": 0.77, "lengths_Å": {"Mo106–H125": 2.03, "Mo106–N72": 2.24, "Mo106–H124": 2.07, "H124–H125": 0.79}, "angles_deg": {"N72–Mo106–H125": 164, "H124–H125–Mo106": 82}, "imaginary_wavenumber_per_cm": 242, "bonded_neighbours_Å": {"N72": "H90 1.02, Si69 1.80, Si59 1.83, Mo106 2.24", "Mo106": "N122 1.77, N72 2.24, C120 1.92, C108 2.48, C107 2.49, C110 2.56, C112 2.58, C111 2.68, H125 2.03, H124 2.07", "H124": "H125 0.79, Mo106 2.07", "H125": "H124 0.79, Mo106 2.03"}, "bader_charges_e": {"N72": -1.88, "Mo106": 1.6, "H124": -0.04, "H125": 0.0}, "gap_eV": {"r²SCAN+rVV10": 2.27, "HSE06-D3(BJ)": 3.07}, "dipole_e_Å": 0.07}, {"state": "intermediate 1", "is": "a minimum", "energy_eV": 0.76, "lengths_Å": {"Mo106–H125": 1.88, "Mo106–N72": 2.3, "Mo106–H124": 1.89, "H124–H125": 0.82}}, {"state": "saddle 2", "is": "a saddle", "energy_eV": 0.86, "lengths_Å": {"Mo106–H125": 1.76, "Mo106–N72": 2.74, "Mo106–H124": 1.76, "H124–H125": 0.91}, "angles_deg": {"N72–Mo106–H125": 154, "H124–H125–Mo106": 75}, "imaginary_wavenumber_per_cm": 49, "bonded_neighbours_Å": {"N72": "H90 1.01, Si69 1.77, Si59 1.79", "Mo106": "H125 1.76, H124 1.76, N122 1.79, C120 1.95, C107 2.42, C108 2.44, C112 2.50, C110 2.53, C111 2.62", "H124": "H125 0.91, Mo106 1.76", "H125": "H124 0.91, Mo106 1.76"}, "bader_charges_e": {"N72": -1.93, "Mo106": 1.54, "H124": -0.07, "H125": -0.03}, "gap_eV": {"r²SCAN+rVV10": 2.27, "HSE06-D3(BJ)": 3.07}, "dipole_e_Å": 0.4}, {"state": "the path's end", "is": "a minimum", "energy_eV": 0.23, "lengths_Å": {"Mo106–H125": 1.81, "Mo106–N72": 3.95, "Mo106–H124": 1.79, "H124–H125": 0.91}, "bonded_neighbours_Å": {"N72": "H90 1.01, Si69 1.73, Si59 1.75", "Mo106": "H124 1.79, H125 1.81, N122 1.80, C120 1.97, C112 2.33, C111 2.33, C107 2.37, C110 2.38, C108 2.41", "H124": "H125 0.91, Mo106 1.79", "H125": "H124 0.91, Mo106 1.81"}, "bader_charges_e": {"N72": -1.98, "Mo106": 1.43, "H124": -0.09, "H125": -0.05}, "gap_eV": {"r²SCAN+rVV10": 2.6, "HSE06-D3(BJ)": 3.59}, "dipole_e_Å": 0.44}, {"state": "the surface after the step", "is": "a minimum", "bonded_neighbours_Å": {"N72": "H90 1.01, Si69 1.74, Si59 1.75"}, "bader_charges_e": {"N72": -1.96}, "gap_eV": {"r²SCAN+rVV10": 3.88, "HSE06-D3(BJ)": 4.57}, "band_edges_from_the_vacuum_eV": {"r²SCAN+rVV10": {"highest_filled": -4.71, "lowest_empty": -0.83}, "HSE06-D3(BJ)": {"highest_filled": -5.34, "lowest_empty": -0.77}}, "dipole_e_Å": 0.36}, {"state": "the leaving gas", "is": "a molecule of MoC₇H₉NO₂", "lengths_Å": {"Mo106–H125": 1.8, "Mo106–H124": 1.79, "H124–H125": 0.91}, "bonded_neighbours_Å": {"Mo106": "H124 1.79, H125 1.80, N122 1.80, C120 1.97, C111 2.33, C112 2.34, C110 2.37, C107 2.38, C108 2.41", "H124": "H125 0.91, Mo106 1.79", "H125": "H124 0.91, Mo106 1.80"}, "bader_charges_e": {"Mo106": 1.42, "H124": -0.09, "H125": -0.05}, "homo_lumo_gap_eV": {"r²SCAN+rVV10": 3.28, "HSE06-D3(BJ)": 4.12}}, {"state": "the products together on the surface", "bonded_neighbours_Å": {"N72": "H90 1.01, Si69 1.74, Si59 1.75", "Mo106": "H124 1.79, H125 1.80, N122 1.80, C120 1.96, C110 2.36, C107 2.36, C112 2.37, C108 2.37, C111 2.37", "H124": "H125 0.91, Mo106 1.79", "H125": "H124 0.91, Mo106 1.80"}, "bader_charges_e": {"N72": -1.98, "Mo106": 1.45, "H124": -0.09, "H125": -0.05}, "gap_eV": {"r²SCAN+rVV10": 2.58, "HSE06-D3(BJ)": 3.57}, "dipole_e_Å": 0.39}], "vibrations_at_its_top": {"method": "r²SCAN+rVV10, harmonic, with imaginary wavenumbers written as negative", "moving_atoms": "C7H11MoN2O2", "zero_point_energy_less_the_reactants_eV": 0.15, "wavenumbers_per_cm": [3509, 3376, 3229, 3212, 3206, 3198, 3102, 3072, 3012, 2420, 1974, 1886, 1634, 1507, 1497, 1480, 1437, 1407, 1397, 1365, 1259, 1252, 1085, 1076, 1074, 1068, 1057, 1048, 1043, 986, 947, 931, 877, 868, 858, 830, 810, 765, 715, 672, 655, 642, 621, 619, 604, 601, 574, 558, 485, 460, 451, 384, 358, 325, 316, 255, 244, 173, 163, 126, 111, 101, 89, 70, 43, 33, 30, 23, -59]}, "positions_Å": {"saddle 2": "Si59 -0.08 8.54 12.41; Si69 2.16 9.34 12.83; N72 0.94 8.62 13.88; H90 1.20 7.69 14.20; Mo106 0.59 9.08 16.55; C107 2.58 9.33 17.90; C108 2.17 7.97 18.04; C109 1.73 7.30 19.29; C110 2.42 7.34 16.78; C111 3.00 8.28 15.91; C112 3.05 9.53 16.58; H113 2.57 10.07 18.69; H114 1.23 7.99 19.97; H115 2.59 6.88 19.83; H116 1.04 6.48 19.09; H117 2.24 6.30 16.55; H118 3.33 8.08 14.90; H119 3.45 10.44 16.16; C120 -0.75 7.68 16.36; O121 -1.51 6.82 16.26; N122 -0.57 10.26 15.87; O123 -1.40 11.06 15.54; H124 0.18 9.79 18.11; H125 -0.29 9.02 18.07", "the surface after the step": "Si59 -0.09 8.56 12.41; Si69 2.13 9.36 12.85; N72 0.84 8.80 13.88; H90 0.94 8.13 14.63"}}, {"sort": "scission of its H–H bond across the fragment's bond to the face", "equation": "Mo(MeCp)(CO)(NO)* + H₂ → MoH(MeCp)(CO)(NO)* + H*, with that H on an atom that held the fragment", "outcome": "All the structures that it had calculated, on any proposed path, were then linked to their near neighbours. The top that is given is the highest structure on the lowest such chain from the whole molecule to a product of this sort, perhaps at another site. That product lies at about +0.2 eV in r²SCAN+rVV10, but the products that are given are the first search's. Any doubts or notes on a saddle or a path are the first search's.", "doubts": ["Its top is the highest structure on the lowest way through all that DFT's search calculated, and may be no true saddle.", "Some of these results are doubtful; see the notes after them."], "reference": "Its energies count from another form of the surface, 0.05 eV below the prepared one in r²SCAN+rVV10, unlike the binding's. A barrier from the bound molecule, and the rates, take each state from its own form of the surface, and the plain difference of the two states' energies is 0.03 eV smaller.", "values": [{"quantity": "barrier, from the bound molecule to the approximate top", "eV": {"r²SCAN+rVV10": 1.0, "HSE06-D3(BJ)": 1.07, "optB88-vdW": 1.1, "rev-vdW-DF2": 1.07, "ωB97M-V": 1.13}, "agreement": "The slab's 5 methods with dispersion span 0.13 eV, or 13% of r²SCAN+rVV10's value."}, {"quantity": "energy of the approximate top, from the reactants apart", "eV": {"r²SCAN+rVV10": 0.91, "HSE06-D3(BJ)": 0.96, "optB88-vdW": 0.99, "rev-vdW-DF2": 0.98, "ωB97M-V": 1.01}, "agreement": "The slab's 5 methods with dispersion agree on the sign, and span 0.10 eV, or 11% of r²SCAN+rVV10's value."}, {"quantity": "reaction energy with all the products on the surface, from the reactants apart", "eV": {"optB88-vdW": 0.27, "rev-vdW-DF2": 0.23, "ωB97M-V": 0.21}}], "notes": ["The search met a form of the surface 0.05 eV below the one that it began from, and energies count from the lower. A state that doesn't share that form may be too high by about as much.", "Where two minima follow each other on the path, the saddle between them wasn't located. They can differ in conformation or in bonding."], "states": [{"state": "the approximate top", "lengths_Å": {"H125–N72": 4.39, "Mo106–H124": 1.76, "H124–H125": 0.91, "Mo106–N72": 2.74}, "bonded_neighbours_Å": {"N72": "H90 1.01, Si69 1.77, Si59 1.79", "Mo106": "H125 1.76, H124 1.76, N122 1.79, C120 1.95, C107 2.42, C108 2.44, C112 2.50, C110 2.53, C111 2.62", "H124": "H125 0.91, Mo106 1.76", "H125": "H124 0.91, Mo106 1.76"}, "bader_charges_e": {"N72": -1.93, "Mo106": 1.54, "H124": -0.07, "H125": -0.03}, "gap_eV": {"r²SCAN+rVV10": 2.27, "HSE06-D3(BJ)": 3.07}, "dipole_e_Å": 0.4}, {"state": "the path's end", "is": "a minimum", "lengths_Å": {"H125–N72": 1.04, "Mo106–H124": 1.74, "H124–H125": 2.13, "Mo106–N72": 4.03}, "bonded_neighbours_Å": {"N72": "H90 1.02, H125 1.04, Si59 1.86, Si69 1.86", "Mo106": "H124 1.74, N122 1.80, C120 1.93, C110 2.37, C111 2.38, C112 2.38, C108 2.39, C107 2.39", "H124": "Mo106 1.74", "H125": "N72 1.04"}, "bader_charges_e": {"N72": -1.72, "Mo106": 1.42, "H124": -0.44, "H125": 0.45, "sum over the atoms from the gas": 0.01}, "gap_eV": {"r²SCAN+rVV10": 2.5, "HSE06-D3(BJ)": 3.37}, "dipole_e_Å": -0.11}], "notes_on_the_results": {"doubts": ["A stretch of that way, between two like minima, has no located saddle, and a higher one may lie there.", "At its path's end the fragment's metal has lost its last bond to the face, which the equation doesn't show."]}}, {"sort": "transfer of its hydrogen to the fragment's MeCp", "equation": "Mo(MeCp)(CO)(NO)* + H₂ → MoH(CO)(NO)* + MeCpH", "reacting_bonds": {"where_the_path's_search_began": "at the grafted Mo, with the molecule's hydrogen going straight to the MeCp", "bonds_to_form": ["H125–C107", "Mo106–H124"], "bonds_to_break": ["H124–H125"], "bonds_free_to_break_or_stay": ["Mo106–C107", "Mo106–C108", "Mo106–C110", "Mo106–C111", "Mo106–C112"]}, "outcome": "One saddle was found on the path. DFT relaxed another start at this site to a minimum with the by-product still adsorbed, and that gives the products on the surface. No way to it was joined.", "reference": "Its energies count from another form of the surface, 0.03 eV below the prepared one in r²SCAN+rVV10.", "values": [{"quantity": "barrier, from the bound molecule to the highest saddle", "eV": {"r²SCAN+rVV10": 1.33, "HSE06-D3(BJ)": 1.44, "optB88-vdW": 1.37, "rev-vdW-DF2": 1.29, "ωB97M-V": 1.56}, "agreement": "The slab's 5 methods with dispersion span 0.27 eV, or 20% of r²SCAN+rVV10's value."}, {"quantity": "energy of the highest saddle, from the reactants apart", "eV": {"r²SCAN+rVV10": 1.24, "HSE06-D3(BJ)": 1.33, "optB88-vdW": 1.26, "rev-vdW-DF2": 1.2, "ωB97M-V": 1.44}, "agreement": "The slab's 5 methods with dispersion agree on the sign, and span 0.24 eV, or 19% of r²SCAN+rVV10's value."}, {"quantity": "reaction energy with all the products on the surface, from the reactants apart", "eV": {"r²SCAN+rVV10": 0.74, "HSE06-D3(BJ)": 0.75, "optB88-vdW": 0.76, "rev-vdW-DF2": 0.73, "ωB97M-V": 0.89}, "agreement": "The slab's 5 methods with dispersion agree on the sign, and span 0.16 eV, or 22% of r²SCAN+rVV10's value."}, {"quantity": "reaction energy with the by-product in the gas, from the reactants apart", "eV": {"r²SCAN+rVV10": 1.13, "HSE06-D3(BJ)": 1.05, "optB88-vdW": 1.21, "rev-vdW-DF2": 1.1, "ωB97M-V": 1.24}, "agreement": "The slab's 5 methods with dispersion agree on the sign, and span 0.19 eV, or 17% of r²SCAN+rVV10's value."}, {"quantity": "desorption energy of the by-product, which includes the surface's relaxation afterwards, with no barrier searched for"}], "notes": ["Where two minima follow each other on the path, the saddle between them wasn't located. They can differ in conformation or in bonding."], "states": [{"state": "the saddle", "is": "a saddle", "energy_eV": 1.24, "lengths_Å": {"H125–C107": 1.45, "Mo106–H124": 1.7, "H124–H125": 1.87, "Mo106–C107": 2.26, "Mo106–C108": 2.31, "Mo106–C110": 2.35, "Mo106–C111": 2.38, "Mo106–C112": 2.33}, "angles_deg": {"H124–H125–C107": 115, "Mo106–C107–H125": 53, "H125–H124–Mo106": 60, "C107–Mo106–H124": 89, "C108–Mo106–H124": 127, "C110–Mo106–H124": 137, "C111–Mo106–H124": 104, "C112–Mo106–H124": 78}, "imaginary_wavenumber_per_cm": 773, "bonded_neighbours_Å": {"Mo106": "H124 1.70, H125 1.80, N122 1.83, C120 1.97, C107 2.26, C108 2.31, C112 2.33, C110 2.35, C111 2.38", "C107": "H113 1.08, C112 1.47, C108 1.47, Mo106 2.26", "C108": "C110 1.41, C107 1.47, C109 1.49, Mo106 2.31", "C110": "H117 1.08, C108 1.41, C111 1.43, Mo106 2.35", "C111": "H118 1.08, C112 1.40, C110 1.43, Mo106 2.38", "C112": "H119 1.08, C111 1.40, C107 1.47, Mo106 2.33", "H124": "Mo106 1.70", "H125": "Mo106 1.80"}, "bader_charges_e": {"Mo106": 1.44, "C107": -0.14, "C108": -0.12, "C110": -0.14, "C111": -0.13, "C112": -0.13, "H124": -0.29, "H125": -0.04}, "gap_eV": {"r²SCAN+rVV10": 2.51, "HSE06-D3(BJ)": 3.33}, "dipole_e_Å": 0.13, "other_bonds_since_the_reactants": "N72–Mo106 parted"}, {"state": "the surface after the step", "is": "a minimum", "lengths_Å": {"Mo106–H124": 1.83}, "bonded_neighbours_Å": {"Mo106": "N122 1.78, N97 2.31, N72 2.36, N57 2.41, H124 1.83, C120 1.92, Si69 2.65", "H124": "Si69 1.76, Mo106 1.83"}, "bader_charges_e": {"Mo106": 1.56, "H124": -0.57}, "gap_eV": {"r²SCAN+rVV10": 2.46, "HSE06-D3(BJ)": 3.37}, "band_edges_from_the_vacuum_eV": {"r²SCAN+rVV10": {"highest_filled": -4.69, "lowest_empty": -2.23}, "HSE06-D3(BJ)": {"highest_filled": -5.27, "lowest_empty": -1.89}}, "dipole_e_Å": -0.44, "other_bonds_since_the_reactants": "N57–Mo106, Si69–Mo106, Si69–H124 and N97–Mo106 formed"}, {"state": "the products together on the surface", "bonded_neighbours_Å": {"Mo106": "H124 1.72, N122 1.78, N72 2.30, C120 2.01, C112 2.23, C111 2.25, C110 2.41, C108 2.56", "C107": "H125 1.09, H113 1.11, C112 1.52, C108 1.53", "C108": "C110 1.39, C109 1.49, C107 1.53, Mo106 2.56", "C110": "H117 1.09, C108 1.39, C111 1.43, Mo106 2.41", "C111": "H118 1.08, C110 1.43, C112 1.45, Mo106 2.25", "C112": "H119 1.08, C111 1.45, C107 1.52, Mo106 2.23", "H124": "Mo106 1.72", "H125": "C107 1.09"}, "bader_charges_e": {"Mo106": 1.6, "C107": 0.08, "C108": -0.14, "C110": -0.13, "C111": -0.2, "H124": -0.21, "H125": 0.0}, "gap_eV": {"r²SCAN+rVV10": 2.22, "HSE06-D3(BJ)": 2.98}, "dipole_e_Å": -0.13}]}], "rates": {"about": "Rates are by transition-state theory, from each named method's energies on r²SCAN+rVV10's structures, with a value for each temperature. The spread is the range of the methods' logarithms. rev-vdW-DF2 and optB88-vdW are close kin, so their agreement shows little. Gases are ideal, with their translation, rigid rotation, symmetry number and spin. Calculated vibrations are r²SCAN+rVV10's harmonic ones, of the whole molecule and of the surface's light atoms that it engages. A small imaginary one counts as real, and any under 50 cm⁻¹ is raised to that. Estimated vibrations come from a rule of ours, which turns a gas's rigid motions into soft vibrations and is fitted to calculated ones, so their prefactors are only typical ones. On 919 calculated states, most of them outside that fit, it misses the free energy's thermal part by 12% on average (about 13-fold in a rate at 280 °C), and by far more with bulky ligands, so it's shifted to match a like calculated state where there is one. Where H₂ meets a precursor's fragment, the estimate for a top or an added product is instead the median of the like calculated ones, which misses those by 7% on average. Every site is taken to cover 0.2 nm², to match the calculated one, to ignore its neighbours and to trap each molecule that strikes it while it's empty. Desorption follows from that by detailed balance. “At once” marks a constant over kT/h, about 10¹³ s⁻¹, where this theory fails and no spread is given. A reaction's rate is how fast an unreacted site is converted for good, if that were its only reaction. A product can fall back until its by-product leaves, or until a further step uses it up, which is assumed to take a second. Only the time that a site spends unreacted is counted, so a rate can exceed that step's. The rate includes the wait for a molecule, so it can't exceed the collisions, and methods that all reach that limit may still differ on the barrier. Tunnelling, other conformers and a weakly bound molecule's free gliding are left out, so the spread isn't the whole error. These are single steps on an ideal face, and not rates of growth.", "celsius": [150, 250, 350, 450], "gas_pressure_Pa": 10, "log10_collisions_with_a_site_per_second": [5.3, 5.2, 5.2, 5.1], "the_whole_molecule": {"vibrations": "calculated", "entropy_of_adsorption_J_per_mol_K_at_250_C_and_1_bar": -88, "desorption": {"log10_rate_constant_per_second": {"r²SCAN+rVV10": ["at once", "at once", "at once", "at once"], "rev-vdW-DF2": ["at once", "at once", "at once", "at once"], "optB88-vdW": ["at once", "at once", "at once", "at once"], "HSE06-D3(BJ)": ["at once", "at once", "at once", "at once"], "ωB97M-V": ["at once", "at once", "at once", "at once"]}}, "log10_share_of_sites_taken_if_it_did_not_react": {"r²SCAN+rVV10": [-8.4, -8.4, -8.4, -8.4], "rev-vdW-DF2": [-8.4, -8.4, -8.4, -8.4], "optB88-vdW": [-8.1, -8.2, -8.2, -8.3], "HSE06-D3(BJ)": [-8.1, -8.2, -8.3, -8.3], "ωB97M-V": [-8.1, -8.2, -8.2, -8.3], "spread": [0.3, 0.2, 0.2, 0.1]}}, "reactions": [{"equation": "Mo(MeCp)(CO)(NO)* + H₂ → Mo(MeCp)(CO)(NO)(H₂), which leaves the face", "vibrations": "calculated", "over_its_transition_state_from_the_bound_molecule": {"log10_prefactor_per_second_at_250_C": 10.9, "arrhenius_activation_energy_eV_at_250_C": {"r²SCAN+rVV10": 0.96, "rev-vdW-DF2": 1.03, "optB88-vdW": 1.05, "HSE06-D3(BJ)": 1.01, "ωB97M-V": 1.07}, "log10_rate_constant_per_second": {"r²SCAN+rVV10": [-0.6, 1.6, 3.1, 4.2], "rev-vdW-DF2": [-1.4, 1.0, 2.5, 3.7], "optB88-vdW": [-1.7, 0.7, 2.3, 3.5], "HSE06-D3(BJ)": [-1.2, 1.1, 2.7, 3.8], "ωB97M-V": [-1.9, 0.5, 2.2, 3.4], "spread": [1.3, 1.1, 0.9, 0.8]}}, "log10_reverse_rate_constant_per_second": {"r²SCAN+rVV10": [3.1, 4.8, 6.0, 6.8], "rev-vdW-DF2": [3.1, 4.8, 6.0, 6.8], "optB88-vdW": [3.1, 4.8, 5.9, 6.8], "HSE06-D3(BJ)": [3.1, 4.8, 6.0, 6.8], "ωB97M-V": [2.1, 4.0, 5.3, 6.2], "spread": [1.0, 0.8, 0.7, 0.6]}, "desorption_of_its_by_product": {"log10_prefactor_per_second_at_250_C": 17.8, "arrhenius_activation_energy_eV_at_250_C": {"r²SCAN+rVV10": 0.8, "rev-vdW-DF2": 0.67, "optB88-vdW": 0.92, "HSE06-D3(BJ)": 0.89, "ωB97M-V": 0.88}, "log10_rate_constant_per_second": {"r²SCAN+rVV10": [8.3, 10.2, 11.4, 12.2], "rev-vdW-DF2": [9.8, 11.3, 12.3, 13.1], "optB88-vdW": [6.9, 9.0, 10.4, 11.4], "HSE06-D3(BJ)": [7.2, 9.2, 10.6, 11.6], "ωB97M-V": [7.3, 9.3, 10.7, 11.6], "spread": [2.9, 2.3, 1.9, 1.7]}}, "log10_chance_that_a_colliding_molecule_reacts_before_it_leaves": {"r²SCAN+rVV10": [-14.2, -12.0, -10.5, -9.4], "rev-vdW-DF2": [-15.0, -12.6, -11.0, -9.9], "optB88-vdW": [-15.1, -12.7, -11.1, -9.9], "HSE06-D3(BJ)": [-14.6, -12.3, -10.8, -9.6], "ωB97M-V": [-15.3, -12.9, -11.2, -10.0], "spread": [1.1, 0.9, 0.7, 0.6]}, "log10_rate_per_site_per_second_if_it_were_the_only_reaction": {"r²SCAN+rVV10": [-8.9, -6.8, -5.3, -4.3], "rev-vdW-DF2": [-9.7, -7.4, -5.9, -4.7], "optB88-vdW": [-9.8, -7.5, -5.9, -4.8], "HSE06-D3(BJ)": [-9.3, -7.1, -5.6, -4.5], "ωB97M-V": [-10.0, -7.6, -6.0, -4.9], "spread": [1.1, 0.8, 0.7, 0.6]}}, {"equation": "Mo(MeCp)(CO)(NO)* + H₂ → MoH(MeCp)(CO)(NO)* + H*, with that H on an atom that held the fragment", "note": "An approximate top stands in for its transition state, so its rate is rough. By r²SCAN+rVV10 at 150 °C its product mostly falls back, so its rate rests on the assumed further step, and would be higher if that is quicker.", "vibrations": "calculated and estimated", "over_its_transition_state_from_the_bound_molecule": {"log10_prefactor_per_second_at_250_C": 10.9, "log10_rate_constant_per_second": {"r²SCAN+rVV10": [-1.2, 1.1, 2.7, 3.8], "rev-vdW-DF2": [-2.0, 0.4, 2.1, 3.3], "optB88-vdW": [-2.4, 0.1, 1.9, 3.1], "HSE06-D3(BJ)": [-2.0, 0.5, 2.1, 3.3], "ωB97M-V": [-2.7, -0.1, 1.7, 2.9], "spread": [1.5, 1.2, 1.0, 0.9]}}, "log10_rate_per_site_per_second_if_it_were_the_only_reaction": {"r²SCAN+rVV10": [-14.2, -13.5, -13.0, -12.7], "rev-vdW-DF2": [-15.1, -14.2, -13.6, -13.2], "optB88-vdW": [-15.5, -14.6, -13.9, -13.5], "HSE06-D3(BJ)": [-14.2, -13.5, -13.0, -12.7], "ωB97M-V": [-14.8, -14.0, -13.5, -13.1], "spread": [1.3, 1.1, 0.9, 0.8]}}, {"equation": "Mo(MeCp)(CO)(NO)* + H₂ → MoH(CO)(NO)* + MeCpH", "vibrations": "calculated", "over_its_transition_state_from_the_bound_molecule": {"log10_prefactor_per_second_at_250_C": 10.5, "log10_rate_constant_per_second": {"r²SCAN+rVV10": [-4.9, -1.9, 0.1, 1.5], "rev-vdW-DF2": [-4.4, -1.5, 0.4, 1.8], "optB88-vdW": [-5.4, -2.3, -0.3, 1.2], "HSE06-D3(BJ)": [-6.1, -2.9, -0.8, 0.8], "ωB97M-V": [-7.6, -4.1, -1.8, -0.1], "spread": [3.2, 2.6, 2.2, 1.9]}}, "log10_rate_per_site_per_second_if_it_were_the_only_reaction": {"r²SCAN+rVV10": [-13.2, -10.3, -8.4, -6.9], "rev-vdW-DF2": [-12.8, -9.9, -8.0, -6.7], "optB88-vdW": [-13.5, -10.5, -8.5, -7.1], "HSE06-D3(BJ)": [-14.2, -11.1, -9.0, -7.5], "ωB97M-V": [-15.6, -12.3, -10.0, -8.3], "spread": [2.8, 2.4, 2.0, 1.6]}}]}, "notes_on_the_results": {"doubts": ["The fragment is taken as given. By r²SCAN+rVV10 at 250 °C and 10 Pa it forms at 10^-6.1 s⁻¹ for each site."]}, "run_times": ["r²SCAN+rVV10 relaxation, with the learned potential PET-MAD choosing the steps, 17 runs (105 to 125 atoms): 59 to 367 s each on 16 vCPUs (AMD EPYC, Intel Xeon).", "r²SCAN+rVV10 single point, with a search for lower electronic states, 36 runs (105 to 125 atoms): 52 to 384 s each on 16 vCPUs (AMD EPYC, Intel Xeon).", "r²SCAN+rVV10 relaxation of a molecule in the DFT code, with the learned potential PET-MAD choosing the steps, 4 runs (2 to 20 atoms): 13 to 103 s each on 8 vCPUs (AMD EPYC).", "r²SCAN+rVV10 single point of a molecule in the DFT code, with a search for lower electronic states, 4 runs (2 to 20 atoms): 18 to 89 s each on 8 vCPUs (AMD EPYC).", "search for the step's paths with the learned potential PET-MAD and D3(BJ), 3 runs (125 atoms): 2,161 to 4,976 s each on 16 vCPUs (AMD EPYC, Intel Xeon).", "first guesses at the step's saddles with the learned potential PET-MAD and D3(BJ), 3 runs (125 atoms): 346 to 514 s each on 16 vCPUs (AMD EPYC).", "searches for saddles and their ends with a learned potential, and not DFT, 9 runs (125 atoms): 10 to 392 s each on one shared H100.", "turning groups about their bonds, with no energies, 3 runs: 2 s each on 4 vCPUs (AMD EPYC).", "checks of the proposed structures with the learned potential PET-MAD and D3(BJ), 3 runs (125 atoms): 304 to 791 s each on 8 vCPUs (AMD EPYC, Intel Xeon).", "r²SCAN+rVV10 search for saddles and their ends in the DFT code, with the learned potential PET-MAD choosing the steps, 4 runs (125 atoms): 592 to 7,698 s each on 32 vCPUs (AMD EPYC, Intel Xeon).", "anneals by molecular dynamics, and relaxations with a learned potential, and not DFT, 4 runs (105 to 125 atoms): 45 to 59 s each on one shared H100.", "rev-vdW-DF2 single point of a molecule in the DFT code, with a search for lower electronic states, 4 runs (2 to 20 atoms): 10 to 40 s each on 8 vCPUs (AMD EPYC).", "optB88-vdW single point of a molecule in the DFT code, with a search for lower electronic states, 4 runs (2 to 20 atoms): 10 to 40 s each on 8 vCPUs (AMD EPYC).", "HSE06-D3(BJ) single point of a molecule in the DFT code, with a search for lower electronic states, 3 runs (2 to 14 atoms): 9 to 34 s each on 8 vCPUs (AMD EPYC).", "ωB97M-V single point of a molecule in the DFT code, with a search for lower electronic states, 3 runs (2 to 14 atoms): 25 to 84 s each on 8 vCPUs (AMD EPYC).", "rev-vdW-DF2 single point, with a search for lower electronic states, 6 runs (123 to 125 atoms): 36 to 153 s each on 16 vCPUs (AMD EPYC, Intel Xeon).", "optB88-vdW single point, with a search for lower electronic states, 6 runs (123 to 125 atoms): 46 to 122 s each on 16 vCPUs (AMD EPYC, Intel Xeon).", "HSE06-D3(BJ) single point, with a search for lower electronic states, 6 runs (123 to 125 atoms): 167 to 467 s each on 16 vCPUs (AMD EPYC, Intel Xeon).", "ωB97M-V single point, with a search for lower electronic states, 6 runs (123 to 125 atoms): 598 to 2,030 s each on 16 vCPUs (AMD EPYC, Intel Xeon).", "rev-vdW-DF2 single points on 4 structures in the DFT code, with a search for lower electronic states, 3 runs (125 atoms): 185 to 443 s each on 16 vCPUs (AMD EPYC, Intel Xeon).", "optB88-vdW single points on 4 structures in the DFT code, with a search for lower electronic states, 3 runs (125 atoms): 277 to 373 s each on 16 vCPUs (AMD EPYC, Intel Xeon).", "HSE06-D3(BJ) single points on 4 structures in the DFT code, with a search for lower electronic states, 3 runs (125 atoms): 977 to 1,862 s each on 16 vCPUs (AMD EPYC, Intel Xeon).", "ωB97M-V single points on 4 structures in the DFT code, with a search for lower electronic states, 3 runs (125 atoms): 3,627 to 10,364 s each on 16 vCPUs (AMD EPYC, Intel Xeon).", "HSE06-D3(BJ) single point of a molecule in the DFT code, with a search for lower electronic states (20 atoms): 52 s on 16 vCPUs (Intel Xeon).", "ωB97M-V single point of a molecule in the DFT code, with a search for lower electronic states (20 atoms): 181 s on 16 vCPUs (Intel Xeon).", "rev-vdW-DF2 single points on 5 structures in the DFT code, with a search for lower electronic states (125 atoms): 460 s on 16 vCPUs (Intel Xeon).", "optB88-vdW single points on 5 structures in the DFT code, with a search for lower electronic states (125 atoms): 224 s on 16 vCPUs (Intel Xeon).", "HSE06-D3(BJ) single points on 5 structures in the DFT code, with a search for lower electronic states (125 atoms): 1,179 s on 16 vCPUs (AMD EPYC).", "ωB97M-V single points on 5 structures in the DFT code, with a search for lower electronic states (125 atoms): 4,001 s on 16 vCPUs (AMD EPYC).", "r²SCAN+rVV10 force constants by finite differences in the DFT code, 25 runs (105 to 125 atoms): 277 to 2,732 s each on 16 vCPUs (AMD EPYC, Intel Xeon).", "r²SCAN+rVV10 force constants by finite differences in the DFT code, 3 runs (2 to 20 atoms): 25 to 1,717 s each on 8 vCPUs (AMD EPYC, Intel Xeon)."]}